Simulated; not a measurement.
{"material": "amorphous Ni₇₀W₃₀", "nominal_atomic_percent": {"Ni": 70.0, "W": 30.0}, "how_its_cells_were_made": "The learned potential PET-MAD-S 1.6 cooled 6 melts of about 100 atoms (starting temperature 2100 to 2200 K) at 16 to 150 K/ps, with its pressure corrected to DFT's, to 45% of their starting temperature, and then to 300 K in a few ps. VASP, in r²SCAN at one k-point, without spin, then relaxed each glass's atoms and volume at 0 K. So fast a quench leaves more disorder than a real glass has, and the composition may really crystallise or unmix.", "cell": "Number 4 of 6. One cell's values scatter about the glass's.", "atoms_in_the_cell": {"Ni": 70, "W": 30}, "structure": {"method": "A learned potential's quench, relaxed in r²SCAN by VASP.", "cubic_cell_side_angstrom": 10.687, "positions_angstrom": {"Ni": [[0.77, 0.76, 8.71], [4.11, 4.55, 8.91], [5.88, 2.45, 2.32], [1.56, 2.66, 2.54], [4.37, 10.08, 5.23], [6.12, 8.85, 1.9], [9.15, 10.66, 8.91], [7.64, 0.09, 2.81], [1.09, 6.01, 0.96], [10.5, 2.72, 4.19], [6.22, 4.18, 4.27], [7.21, 4.48, 1.71], [9.26, 9.15, 4.77], [1.96, 5.67, 6.51], [5.72, 6.43, 8.06], [6.44, 4.19, 8.41], [4.18, 5.67, 4.15], [2.18, 10.61, 10.43], [8.68, 3.56, 5.47], [2.09, 9.86, 5.93], [4.22, 2.43, 5.72], [7.32, 7.79, 7.13], [5.97, 0.49, 6.87], [0.4, 0.08, 4.42], [9.84, 8.15, 0.69], [5.04, 0.03, 3.07], [9.67, 3.59, 1.53], [8.24, 7.98, 2.67], [8.93, 8.32, 8.91], [2.31, 9.04, 3.67], [10.6, 0.0, 0.34], [1.12, 7.54, 7.69], [3.41, 6.83, 8.24], [2.17, 7.74, 10.2], [2.54, 4.82, 2.5], [8.12, 9.99, 6.81], [5.95, 5.6, 10.35], [0.24, 4.88, 3.04], [8.09, 7.09, 4.93], [10.24, 4.54, 10.15], [1.53, 0.26, 2.16], [7.89, 3.96, 10.27], [8.08, 2.72, 3.29], [4.63, 8.19, 3.73], [6.72, 2.84, 6.5], [0.55, 3.12, 8.53], [10.54, 6.81, 9.68], [4.83, 2.47, 7.97], [9.59, 1.58, 7.19], [0.41, 9.15, 9.4], [3.95, 3.16, 3.5], [1.87, 6.36, 4.16], [9.22, 5.94, 1.26], [0.99, 2.2, 0.3], [9.94, 9.71, 2.54], [10.32, 5.8, 5.23], [10.37, 5.46, 7.74], [7.8, 1.96, 1.01], [5.71, 6.92, 5.55], [1.25, 8.71, 1.45], [3.68, 6.02, 0.01], [9.57, 7.49, 6.76], [2.65, 3.59, 7.26], [0.13, 3.72, 6.36], [3.45, 0.68, 7.11], [2.73, 3.9, 0.38], [7.4, 5.35, 6.46], [6.34, 6.48, 3.05], [0.71, 8.06, 5.32], [8.76, 3.65, 8.02]], "W": [[6.18, 1.49, 4.59], [4.61, 0.27, 9.29], [5.07, 8.82, 7.26], [3.57, 1.59, 1.25], [10.55, 9.8, 6.97], [9.93, 1.37, 2.28], [3.09, 7.15, 2.06], [10.62, 7.35, 3.06], [4.8, 4.72, 6.47], [4.86, 4.76, 1.84], [7.09, 1.68, 8.89], [2.78, 2.19, 9.29], [8.29, 10.0, 0.53], [3.24, 7.65, 5.77], [3.65, 9.56, 1.35], [8.72, 0.95, 5.03], [1.3, 1.62, 6.3], [7.33, 7.42, 0.36], [5.4, 3.03, 10.48], [2.79, 1.01, 4.13], [6.84, 9.54, 9.06], [2.03, 3.85, 4.78], [9.5, 2.09, 9.97], [5.95, 0.38, 0.78], [2.7, 9.31, 8.36], [8.21, 5.99, 8.82], [4.85, 8.13, 10.12], [6.74, 9.37, 4.69], [8.54, 5.19, 3.6], [1.74, 5.28, 9.16]]}}, "density": {"method": "The volume that VASP's r²SCAN gave after the learned potential's quench.", "known_error": "Against 31 measured amorphous metals it was 3% high on average, and its root-mean-square error in a change was 9%.", "g_per_cm3": 13.1}, "resistivity": {"method": "Calculated by the Kubo–Greenwood formula, in r²SCAN without spin, by our plane-wave PAW DFT code, at 500 eV on a shifted 3×3×3 mesh. The formula's delta function is broadened to a half-width of 0.1 eV at 1/e of its height. The conductivity is averaged over the axes. The structure is VASP's relaxed one, with no thermal motion, so the temperature enters only by the Fermi function. Spin–orbit coupling, localisation beyond the cell, and a real sample's impurities, voids and surfaces are left out.", "known_error": "It narrowly missed our bar on 93 measured amorphous metals with under 40% of Mn, Fe and Co. It was about 10% low on average, and the root-mean-square error of the logarithm was 26% (32% among films), against 53% for one constant. By a split made afterwards, the 71 that are based on transition metals give 21% against 28%, with 83% of clearly different pairs in the right order, where our bar is 85%. All ten that measure over 300 µΩ cm came out at 0.4 to 0.7 of that. Only one of the 93 held nitrogen, and none was a boride or phosphide of an early transition metal.", "at_300_k_microohm_cm": 136.0, "at_other_broadenings_microohm_cm": {"0.05 eV": 142.0, "0.2 eV": 135.0, "0.4 eV": 133.0}, "notes_on_the_results": {"cautions": ["Among the checked alloys that were calculated at 100 to 200 µΩ cm, one constant did as well as this method (22%), so a small difference from another such alloy may not be real."]}}, "density_of_states": {"method": "Our sums over the same levels, in r²SCAN without spin, by our plane-wave PAW DFT code, each broadened by exp(−x²/s²) with s = 0.15 eV, and counting both spins.", "known_error": "It wasn't checked against measurements. A measured Sommerfeld coefficient is larger than the bare one, by the electrons' coupling to vibrations and spins.", "at_the_fermi_level_per_ev_and_atom": 0.88}, "run_times": ["r²SCAN ground state and Kubo–Greenwood sums in our DFT code (100 atoms): 252 s on 16 vCPUs (AMD EPYC)."]}